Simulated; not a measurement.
{"formula": "K2CaZr(C2O4)4·8H2O", "space_group": "I-4", "property": "electric field gradients and quadrupole couplings", "method": {"name": "r²SCAN+rVV10", "program": "dft", "known_error": "In our tests on 74 crystals, 83 quadrupole couplings of various elements lay typically 10% from the measured ones, and within 25% four times in five, though small ones can be far off."}, "notes": ["The gradients are for atoms at rest. Vzz is the tensor's principal value of largest size. A coupling is the size of eQVzz/h, for the isotope's tabulated quadrupole moment Q (Stone, IAEA, INDC(NDS)-0833, 2021). A site's number counts its element's sites in the structure's order.", "Our tests had no ²H. Where water or a CH₃, NH₃ or NH₄ group turns, a measured coupling is an average, and can be far smaller.", "The remaining notes are on the crystal's structure and ground state.", "The gap in r²SCAN+rVV10 is typically 20 to 30% too narrow, by our tests."], "caution": "Some of these results are doubtful; see the notes after them.", "structure": {"cell": {"a": 11.293, "c": 8.663}, "sites": [["K", "2a", 0, 0, 0], ["K", "2c", 0, 0.5, 0.25], ["Ca", "2b", 0, 0, 0.5], ["Zr", "2d", 0, 0.5, 0.75], ["H", "8g", 0.0921, 0.2589, 0.9904], ["H", "8g", 0.0913, 0.7543, 0.2624], ["H", "8g", 0.1689, 0.2502, 0.139], ["H", "8g", 0.1682, 0.7488, 0.1125], ["C", "8g", 0.0016, 0.7219, 0.5467], ["C", "8g", 0.0073, 0.2314, 0.7122], ["O", "8g", 0.0067, 0.6102, 0.5368], ["O", "8g", 0.0037, 0.7938, 0.4389], ["O", "8g", 0.0052, 0.3129, 0.8154], ["O", "8g", 0.0159, 0.1244, 0.7342], ["O", "8g", 0.1484, 0.2082, 0.0436], ["O", "8g", 0.147, 0.7048, 0.206]], "relaxed_in": "r²SCAN+rVV10", "starting_structure": "a calculated one from the Materials Project"}, "values": {"sites": {"K1": {"Vzz_1e21_V_per_m2": -1.88, "asymmetry": 0.0, "Vzz_axis": "along c", "isotope": "39K", "quadrupole_coupling_size_MHz": 2.73, "highest_NQR_line_MHz": 1.37}, "K2": {"Vzz_1e21_V_per_m2": -1.56, "asymmetry": 0.0, "Vzz_axis": "along c", "isotope": "39K", "quadrupole_coupling_size_MHz": 2.27, "highest_NQR_line_MHz": 1.14}, "Ca": {"Vzz_1e21_V_per_m2": 0.76, "asymmetry": 0.0, "isotope": "43Ca", "quadrupole_coupling_size_MHz": 0.748, "highest_NQR_line_MHz": 0.16}, "Zr": {"Vzz_1e21_V_per_m2": -1.33, "asymmetry": 0.0, "isotope": "91Zr", "quadrupole_coupling_size_MHz": 5.68, "highest_NQR_line_MHz": 1.7}, "H1": {"Vzz_1e21_V_per_m2": 3.88, "asymmetry": 0.11, "isotope": "2H", "quadrupole_coupling_size_MHz": 0.268, "highest_NQR_line_MHz": 0.209}, "H2": {"Vzz_1e21_V_per_m2": 3.81, "asymmetry": 0.11, "isotope": "2H", "quadrupole_coupling_size_MHz": 0.263, "highest_NQR_line_MHz": 0.205}, "H3": {"Vzz_1e21_V_per_m2": 3.41, "asymmetry": 0.13, "isotope": "2H", "quadrupole_coupling_size_MHz": 0.236, "highest_NQR_line_MHz": 0.185}, "H4": {"Vzz_1e21_V_per_m2": 3.46, "asymmetry": 0.12, "isotope": "2H", "quadrupole_coupling_size_MHz": 0.239, "highest_NQR_line_MHz": 0.187}, "C1": {"Vzz_1e21_V_per_m2": 3.74, "asymmetry": 0.34}, "C2": {"Vzz_1e21_V_per_m2": 3.75, "asymmetry": 0.48}, "O1": {"Vzz_1e21_V_per_m2": -10.2, "asymmetry": 0.83, "isotope": "17O", "quadrupole_coupling_size_MHz": 6.3, "highest_NQR_line_MHz": 1.71}, "O2": {"Vzz_1e21_V_per_m2": -13.3, "asymmetry": 0.31, "isotope": "17O", "quadrupole_coupling_size_MHz": 8.23, "highest_NQR_line_MHz": 2.42}, "O3": {"Vzz_1e21_V_per_m2": -10.3, "asymmetry": 0.92, "isotope": "17O", "quadrupole_coupling_size_MHz": 6.38, "highest_NQR_line_MHz": 1.71}, "O4": {"Vzz_1e21_V_per_m2": -13.8, "asymmetry": 0.14, "isotope": "17O", "quadrupole_coupling_size_MHz": 8.57, "highest_NQR_line_MHz": 2.56}, "O5": {"Vzz_1e21_V_per_m2": -13.5, "asymmetry": 0.83, "isotope": "17O", "quadrupole_coupling_size_MHz": 8.37, "highest_NQR_line_MHz": 2.28}, "O6": {"Vzz_1e21_V_per_m2": -13.3, "asymmetry": 0.86, "isotope": "17O", "quadrupole_coupling_size_MHz": 8.21, "highest_NQR_line_MHz": 2.22}}}, "ground_state": {"method": "r²SCAN+rVV10", "program": "dft", "energy_above_hull_meV_per_atom": 35, "magnetic_order": "none"}, "notes_on_the_results": {"notes": ["Where the asymmetry is near 1, Vzz's sign and axis say little."]}, "run_times": {"this_property": ["r²SCAN+rVV10 single point with electric field gradients (52 atoms, 96 k-points): 30 s on 16 vCPUs (AMD EPYC)."]}}